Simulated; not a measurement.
{"material": "amorphous C₇₆Si₁₄O₁₀ at 2.637 g/cm³", "family": "covalent amorphous films", "design": {"base": "C", "second": "O", "second_percent": 10, "third": "Si", "third_percent": 14, "fourth": null, "fourth_percent": 0, "packing": 87}, "nominal_atomic_percent": {"C": 76.0, "O": 10.0, "Si": 14.0}, "method": "One cell of this glass, which learned potentials quenched from the melt and DFT then relaxed. One cell's values scatter about the glass's. Springs hindered gas molecules from forming while it was hot, and O from bonding to C or H. The density is an input. So fast a quench leaves far more dangling bonds than a real film has, and the composition may really crystallise or unmix. VASP then calculated the cells in r²SCAN+rVV10 at one k-point, without spin. A cell counts as relaxed if no force is over 0.15 eV/Å. A learned potential proposes how the ions follow a strain or a field, and directions in which it slides are pinned. That can leave one cell's modulus a fifth too high. The moduli are Voigt's averages, an upper bound. Neighbours are counted within 0.4 Å of the sum of their covalent radii but not across four-membered rings, and their means are over the atoms other than hydrogen. The mean bond length averages each kind of bond's median, and leaves out bonds to hydrogen. The formation energy is from the elements' crystals and molecules, whose runs had their own cutoff and k-meshes, with no correction. The electrons' responses are plain r²SCAN's. The spectrum is of independent electrons on a finer mesh, with the empty bands raised by HSE06's shift. The index is at 633 nm, from ε∞ in a finite field, with that spectrum's dispersion. A defect's absorption can pull a cell's index below √ε∞.", "check_against_measurements": {"summary": "Against measurements on deposited films, at their measured densities, this method's mean error, and its root-mean-square error in a change, were: Young's modulus 15% high and 31% (9 cases, and 4 with no value); index 31% high and 76% (10 cases, and 7 with no value); dielectric constant κ 4% low and 23% (13 cases, and 1 with no value). Over amorphous materials of all sorts, they were 1% high and 2% for 50 bond lengths, and 1% high and 13% for 53 coordination numbers. The index did no better than predicting no change. No formation energy or thermal conductivity was compared.", "properties": {"Young's modulus": {"bar": "missed, with an error in a change of 31%, against a bar of 22% and 143% for predicting no change", "least_change_taken_as_resolved": "37%"}, "dielectric constant κ": {"bar": "missed, with an error in a change of 23%, against a bar of 15% and 40% for predicting no change", "least_change_taken_as_resolved": "27%"}, "mean bond length": {"bar": "missed, with an error in a change of 2.7% among films, against a bar of 2% and 22% for predicting no change", "least_change_taken_as_resolved": "4%"}, "mean coordination number": {"bar": "missed, with an error in a change of 13% (15% among films), against a bar of 10% and 69% for predicting no change", "least_change_taken_as_resolved": "17%"}}, "failed": {"refractive index": "an error in a change of 76%, against a bar of 3.5% and 18% for predicting no change"}}, "atoms_in_the_cell": {"C": 76, "O": 10, "Si": 14}, "density_g_per_cm3": 2.637, "youngs_modulus_gpa": 275.788, "mean_coordination": 3.22, "mean_bond_length_angstrom": 1.579, "formation_energy_ev_per_atom": 0.06, "pressure_gpa": 1.812, "bulk_modulus_gpa": 175.499, "shear_modulus_gpa": 111.376, "failures": [], "structure_from_the_learned_potential": {"cubic_cell_side_angstrom": 9.737, "positions_angstrom": {"C": [[4.608, 5.202, 6.418], [8.948, 6.296, 7.004], [4.478, 5.653, 3.2], [5.436, 1.56, 3.314], [1.254, 5.299, 4.491], [0.697, 4.488, 0.468], [1.788, 5.486, 0.803], [9.043, 1.927, 2.712], [5.949, 6.464, 4.76], [9.401, 5.019, 9.204], [4.589, 5.286, 7.818], [8.851, 7.666, 7.003], [4.476, 8.246, 8.376], [3.217, 5.066, 5.981], [6.559, 2.802, 8.135], [3.849, 6.687, 0.323], [9.669, 5.368, 7.812], [5.108, 2.927, 3.038], [6.388, 0.897, 0.206], [1.574, 2.289, 2.146], [7.076, 7.225, 4.331], [0.746, 6.031, 3.333], [8.668, 9.317, 3.089], [9.589, 4.0, 1.63], [3.198, 5.215, 8.296], [7.686, 2.178, 2.789], [4.145, 9.432, 9.14], [5.835, 5.558, 5.763], [7.302, 9.537, 3.345], [4.366, 0.806, 3.92], [1.56, 6.372, 2.015], [0.302, 2.882, 2.329], [8.562, 8.228, 5.786], [8.934, 4.015, 8.13], [8.476, 6.982, 4.807], [5.174, 8.197, 3.311], [5.697, 5.859, 8.599], [2.632, 7.347, 2.303], [2.789, 1.685, 9.578], [7.306, 3.479, 2.429], [3.555, 4.751, 3.578], [7.423, 9.595, 0.157], [2.404, 5.008, 7.154], [7.624, 5.459, 1.17], [4.748, 6.89, 4.012], [3.14, 0.575, 8.748], [2.933, 2.584, 2.104], [7.361, 8.244, 0.408], [7.002, 5.402, 8.663], [9.33, 8.075, 2.873], [0.477, 3.243, 7.524], [0.431, 5.096, 5.574], [8.2, 4.328, 1.763], [5.594, 5.257, 2.351], [9.467, 0.638, 2.797], [7.42, 4.101, 7.953], [5.984, 3.889, 2.579], [4.98, 8.269, 1.768], [6.5, 1.976, 9.162], [8.218, 5.897, 9.641], [3.519, 1.746, 1.064], [4.258, 9.173, 4.02], [6.595, 8.353, 3.67], [0.972, 4.678, 6.96], [2.666, 5.051, 4.693], [8.769, 5.697, 5.666], [6.424, 6.073, 1.56], [9.431, 6.958, 3.641], [8.626, 7.385, 0.095], [2.88, 5.735, 9.658], [3.722, 7.464, 1.464], [5.131, 7.051, 9.323], [3.904, 8.231, 7.083], [3.693, 3.29, 3.212], [6.791, 1.13, 3.138], [6.064, 7.468, 0.864]], "O": [[4.423, 2.358, 6.068], [1.904, 2.292, 5.235], [8.415, 0.887, 7.489], [1.499, 8.0, 8.206], [6.942, 3.157, 5.478], [1.269, 0.376, 6.724], [9.699, 1.739, 9.626], [6.51, 0.68, 5.969], [9.143, 1.418, 5.298], [1.167, 9.124, 0.904]], "Si": [[8.893, 0.504, 8.986], [6.012, 2.176, 6.405], [8.118, 0.313, 5.982], [1.199, 2.764, 9.264], [2.378, 9.231, 7.54], [0.341, 7.756, 1.318], [2.379, 8.616, 3.659], [1.397, 0.437, 2.214], [3.44, 2.181, 4.756], [0.689, 1.825, 6.222], [3.691, 7.785, 5.354], [4.789, 0.335, 0.975], [9.643, 8.261, 8.488], [7.309, 4.606, 6.153]]}}, "structure_relaxed_by_dft": {"cubic_cell_side_angstrom": 9.737, "positions_angstrom": {"C": [[4.61, 5.203, 6.409], [8.898, 6.248, 7.01], [4.471, 5.663, 3.195], [5.484, 1.566, 3.284], [1.231, 5.201, 4.485], [0.699, 4.501, 0.459], [1.783, 5.487, 0.791], [9.094, 1.995, 2.754], [5.954, 6.484, 4.755], [9.405, 5.019, 9.202], [4.596, 5.295, 7.811], [8.767, 7.619, 7.022], [4.459, 8.237, 8.343], [3.217, 5.059, 5.977], [6.561, 2.807, 8.145], [3.831, 6.709, 0.325], [9.665, 5.353, 7.812], [5.141, 2.927, 3.054], [6.383, 0.903, 0.198], [1.595, 2.345, 2.076], [7.104, 7.199, 4.305], [0.716, 5.963, 3.315], [8.791, 9.371, 3.146], [9.598, 4.035, 1.626], [3.189, 5.231, 8.289], [7.729, 2.208, 2.817], [4.101, 9.406, 9.135], [5.837, 5.573, 5.755], [7.396, 9.534, 3.344], [4.442, 0.808, 3.957], [1.543, 6.357, 1.987], [0.324, 2.954, 2.337], [8.55, 8.184, 5.796], [8.931, 4.005, 8.147], [8.504, 6.929, 4.792], [5.22, 8.217, 3.29], [5.689, 5.866, 8.592], [2.578, 7.366, 2.3], [2.788, 1.663, 9.591], [7.329, 3.509, 2.46], [3.558, 4.745, 3.574], [7.413, 9.602, 0.14], [2.399, 5.002, 7.161], [7.612, 5.463, 1.159], [4.755, 6.908, 4.0], [3.102, 0.549, 8.741], [2.963, 2.59, 2.102], [7.344, 8.254, 0.406], [7.021, 5.431, 8.626], [9.648, 8.185, 3.079], [0.489, 3.232, 7.529], [0.416, 5.009, 5.561], [8.212, 4.36, 1.773], [5.585, 5.266, 2.341], [9.554, 0.714, 2.827], [7.42, 4.108, 7.95], [6.007, 3.912, 2.598], [4.969, 8.286, 1.773], [6.475, 1.993, 9.173], [8.207, 5.898, 9.632], [3.55, 1.753, 1.056], [4.423, 9.213, 4.11], [6.668, 8.342, 3.629], [0.969, 4.654, 6.966], [2.659, 5.013, 4.698], [8.772, 5.649, 5.66], [6.403, 6.081, 1.543], [9.497, 6.916, 3.68], [8.616, 7.386, 0.123], [2.87, 5.747, 9.652], [3.701, 7.483, 1.485], [5.122, 7.064, 9.31], [3.858, 8.228, 7.04], [3.724, 3.274, 3.238], [6.851, 1.134, 3.138], [6.045, 7.483, 0.852]], "O": [[4.412, 2.33, 6.149], [1.919, 2.256, 5.229], [8.427, 0.88, 7.491], [1.442, 7.948, 8.18], [6.897, 3.128, 5.468], [1.24, 0.332, 6.672], [9.659, 1.763, 9.627], [6.504, 0.642, 5.995], [9.126, 1.41, 5.303], [1.079, 9.133, 0.853]], "Si": [[8.895, 0.5, 8.993], [6.015, 2.142, 6.446], [8.115, 0.292, 5.99], [1.204, 2.758, 9.296], [2.317, 9.21, 7.537], [0.285, 7.767, 1.361], [1.966, 8.565, 3.624], [1.447, 0.507, 2.107], [3.473, 2.159, 4.806], [0.681, 1.817, 6.213], [3.692, 7.922, 5.255], [4.799, 0.337, 0.956], [9.594, 8.249, 8.48], [7.281, 4.578, 6.119]]}}, "run_times": ["melt and quenches on learned NEPs in LAMMPS, and an anneal on PET-MAD-S 1.6, 6 runs (100 atoms): 3,284 to 6,308 s each on 4 vCPUs (AMD EPYC, Intel Xeon).", "r²SCAN+rVV10 relaxation in VASP, 4 runs (100 atoms): 385 to 1,472 s each on 16 vCPUs (AMD EPYC).", "r²SCAN response to a field in VASP (100 atoms): 1,988 s on 16 vCPUs (AMD EPYC).", "r²SCAN+rVV10 force constants in VASP (100 atoms): 603 s on 16 vCPUs (AMD EPYC).", "r²SCAN+rVV10 elastic constants in VASP, 4 runs (100 atoms): 622 to 748 s each on 16 vCPUs (AMD EPYC, Intel Xeon).", "HSE06 levels in VASP, 2 runs (100 atoms): 70 to 73 s each on 16 vCPUs (AMD EPYC).", "r²SCAN optical spectrum in VASP, 2 runs (100 atoms): 180 to 220 s each on 16 vCPUs (AMD EPYC, Intel Xeon).", "r²SCAN response to a field in VASP, with no result: 2,614 s on 16 vCPUs (Intel Xeon)."]}